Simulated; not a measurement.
{"formula": "La2IrAl3", "space_group": "R-3m", "property": "optical response and colour of a metal", "method": {"name": "r²SCAN", "program": "dft", "known_error": "In our tests on 21 metals, its reflectance near 633 nm missed the measured one by 4 percentage points in the median, but by 19 to 28 in copper, TiN and AuAl₂, and in an earlier test by 38 in VN."}, "notes": ["The spectrum is that of independent particles, without local fields or spin–orbit coupling. The free electrons' damping isn't calculated, but taken as 0.1 eV. The transitions between bands are smeared by 0.1 eV, and their lifetimes, which would smooth peaks and dips, are left out.", "A reflectance is a flat surface's at normal incidence, and the colour is that of its mirror reflection in daylight. They and ε are means over polarisations. The film is free-standing and has that mean ε, and the sunlight is AM1.5G. The sphere is far smaller than the wavelength, and a value for a range is a mean over photon energy.", "r²SCAN misplaces the f levels of La, so the transitions from or to them are unreliable.", "The lowest plasmon is taken as the first energy at which ε₁ rises through zero with an ε₂ under 2, or under 5 if that zero is sharp. The strongest peak of energy loss can lie far higher. Over 8 eV ε₁ often grazes zero, so the plasmon can be many eV wide, and another zero could have counted. Its energy hasn't been tested against measurement."], "structure": {"cell": {"a": 5.61, "c": 13.676}, "sites": [["La", "6c", 0, 0, 0.3735], ["Ir", "3a", 0, 0, 0], ["Al", "9d", 0.5, 0, 0.5]], "relaxed_in": "r²SCAN", "starting_structure": "a calculated one from the Alexandria database"}, "values": {"unscreened_plasma_energy_of_free_electrons_eV": 3.45, "least_unscreened_plasma_energy_over_polarisations_eV": 3.38, "polarisation_of_plasmon_and_onset": "none, as they are those of the mean ε", "lowest_plasmon_eV": 13.65, "interband_onset_eV": null, "reflectance_percent": {"450 nm": 53, "550 nm": 58, "633 nm": 61, "650 nm": 61}, "permittivity_at_633_nm": {"ε1": -6.0, "ε2": 23}, "interband_ε2": {"0.5 eV": 81, "0.75 eV": 64, "1 eV": 54, "1.25 eV": 42, "1.5 eV": 34, "2 eV": 22, "3 eV": 14, "5 eV": 7.7}, "plasmonic_quality_−ε1/ε2_at_633_nm": 0.27, "colour_CIELAB": {"L*": 81, "a*": 0, "b*": 5, "C*": 5}, "sunlight_absorbed_by_an_opaque_piece_percent": 37, "daylight_through_a_10_nm_film_percent": 22, "width_of_hyperbolic_range_eV": 0.0, "absorption_of_a_small_sphere_in_water_um2_per_um3": {"400 to 700 nm": 16, "700 to 1350 nm": 4.0}, "mean_interband_ε2_from_800_to_2500_nm": 53}, "ground_state": {"method": "r²SCAN", "program": "dft", "energy_above_hull_meV_per_atom": 68, "magnetic_order": "none"}, "notes_on_the_results": {"notes": ["The free electrons' plasma energy is 3.45 eV (3.4 across c and 3.6 along c). The mean ε₁ first rises through zero at 0.52 eV, but with an ε₂ of 87 that is too damped to count as a plasmon. The lowest zero that is sharp, or has little loss, is the plasmon at 13.65 eV.", "Up to 8 eV, the mean ε₂ of the transitions between bands has a local peak of 9.2 at 5.4 eV. It is already over 1 at 0.3 eV, the lowest energy that is looked at, so no onset is given. A clear window, in which it stays under 1 just above the plasmon, is looked for only where the plasmon lies under 5 eV.", "At 633 nm, depending on the polarisation, it reflects 60% across c and 62% along c, a contrast of 2 points.", "The absorption of a small sphere of it in water has no strong, clear peak between 0.5 and 5 eV, but rises to 61 μm² per μm³ by 5 eV. The sphere's plasmon needs ε₁ near −3.5 and a small ε₂.", "From 0.39 eV to 0.75 eV, ε₁ is negative for one polarisation and positive for another, and that is the widest of several such stretches. But to count as hyperbolic it has to be larger in size than ε₂ in both, and no such range is 0.05 eV wide. Within that stretch it comes nearest at 0.48 eV, where ε is −8.1 + 95i across c and 12 + 88i along c.", "The remaining notes are on the crystal's structure and ground state.", "Another structure of this formula, one from Alexandria in space group P6_3/mmc, lies 48 meV per atom below the crystal."]}, "run_times": {"this_property": ["r²SCAN single point with independent-particle optics (6 atoms, 8×8×8 k-mesh, 90 bands, k·p interpolation between the k-points): 43 s on 4 vCPUs (Intel Xeon)."]}}